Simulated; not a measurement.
{"formula": "Ta3SiC2", "space_group": "P6_3/mmc", "property": "orbital make-up of the electronic states", "method": {"name": "r²SCAN, with Löwdin's projections of the states", "program": "our DFT code", "known_error": "In our tests on 61 crystals, our DFT code and VASP agreed within 0.05 eV on a centre and 1 point on a share nine times in ten, but another choice of orbitals often changes a share by 10 to 60% of itself, and typically moves a centre by 0.1 eV, or by 0.3 for an early metal's d and 0.7 for a metal's p."}, "notes": ["Our DFT code projects the states on free atoms' orbitals, made orthogonal by Löwdin's method, and our own script averages over energy, so counts and shares are approximate.", "A shell's centre is the mean energy of the middle 80% of its filled states, over all its element's atoms, and its marks are the means around their 10% and 90% points. Its count includes its share of the bonds, so a formally empty shell has one too.", "Energies are from the Fermi level, and states are counted down to −17 eV. A shell may have gaps between its marks, so its centre is a mean and needn't be a level. Weight in a distant band can pull a mark far out, and the centre too.", "Densities of states are of both spins, and are converged to about 5%, except beside narrow peaks and in dips. Those at the Fermi level are averaged over about 0.1 eV, so beside a steep edge they take in its tail.", "The rest of the states lies in shells that aren't named, such as most elements' outer s, or in no orbital, as between the atoms. Most metals' empty p shells aren't projected on, so their neighbours' counts and shares take in part of that weight.", "These states are calculated without spin–orbit coupling, which would split Ta 5d."], "structure": {"cell": {"a": 3.155, "c": 17.813}, "sites": [["Ta", "2a", 0, 0, 0], ["Ta", "4f", "1/3", "2/3", 0.1415], ["Si", "2b", 0, 0, 0.25], ["C", "4f", "1/3", "2/3", 0.5728]], "relaxed_in": "r²SCAN", "starting_structure": "a calculated one from the Open Quantum Materials Database"}, "values": {"filled_shells": {"Ta 5d": {"electrons_per_atom": 3.9, "centre_eV": -4.4, "lower_mark_eV": null, "upper_mark_eV": -0.9}, "Si 3p": {"electrons_per_atom": 2.8, "centre_eV": -4.08, "lower_mark_eV": -7.9, "upper_mark_eV": -1.4}, "C 2p": {"electrons_per_atom": 3.3, "centre_eV": -5.28, "lower_mark_eV": -7.3, "upper_mark_eV": -2.9}}, "states_at_the_fermi_level_per_eV_per_atom": 0.47, "mean_states_per_eV_per_atom_in_ranges_from_the_fermi_level": {"−1.5 to 0 eV": 0.29, "−0.3 to 0 eV": 0.41, "0 to 0.3 eV": 0.51, "0 to 1.5 eV": 0.49}, "shares_at_the_fermi_level_percent": {"Ta 5d": 67, "Si 3p": 16, "C 2p": 11, "the rest": 5}, "states_at_the_fermi_level_per_eV_per_atom_of_its_element": {"Ta 5d": 0.63, "Si 3p": 0.46, "C 2p": 0.16}}, "ground_state": {"method": "r²SCAN", "program": "our DFT code", "energy_above_hull_meV_per_atom": 77, "magnetic_order": "none"}, "notes_on_the_results": {"notes": ["Part of Ta 5d lies far down, among the s bands, which pull its lower mark down to −9.9 eV, so that isn't given as a value.", "Within 1.5 eV of the Fermi level the density of states, per eV and atom and averaged over about 0.1 eV, is highest (0.69) at +1.35 eV. Within 1.5 eV of the Fermi level it is lowest (0.23) at −1.25 eV."]}, "run_times": {"this_property": ["Our DFT code, r²SCAN single point with density of states (12 atoms, 507 k-points, 2,304-point k-mesh for the density of states): 13 s on 16 vCPUs (AMD EPYC)."]}}